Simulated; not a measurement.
{"formula": "MgAs2I8", "space_group": "P-1", "property": "relaxed structure and formation energy", "method": {"name": "r²SCAN+rVV10", "program": "our DFT code", "known_error": "On crystals of molecules or chains in our tests, it missed measured formation enthalpies by 0.07 eV per atom and volumes by 3% on average. Its competing phases and elements may have used any of our builds. Put on one zero, their energies agreed within 0.13 meV per atom in nine of ten, but about one magnetic run in fifty ended in another state."}, "notes": ["The values with spin–orbit coupling rest on a further run, with no atom moved. All the others leave it out. In our tests on six compounds, our DFT code and VASP differed by 0.01 eV per atom on average in the coupling's effect on the formation energy.", "The hull is built from a list of measured and predicted phases of these elements, in the same method. Most of those were relaxed by a learned potential and then loosely by DFT, which in a few left the potential's cell as it was.", "A label such as I1 counts that element's sites, in the structure's order.", "The formation energy is relative to hcp Mg, grey As and solid I₂.", "Our list of phases has no other structure of this formula, so none was compared.", "The gap of a halide in r²SCAN+rVV10 is typically 25 to 35% too narrow, by our tests.", "With spin–orbit coupling a gap in r²SCAN+rVV10 is usually too narrow, so it needn't be nearer the real one than the gap without."], "caution": "Some of these results are doubtful; see the notes after them.", "values": {"formation_energy_eV_per_atom": -0.46, "energy_above_hull_meV_per_atom": 17, "cohesive_energy_eV_per_atom": 2.24, "band_gap_eV": 1.98, "gap_is_direct": true, "least_direct_gap_eV": 1.98, "density_g_per_cm3": 4.87, "volume_Å3_per_atom": 36.88, "magnetic_order": "none", "formation_energy_with_spin_orbit_eV_per_atom": -0.45, "band_gap_with_spin_orbit_eV": 1.72, "least_direct_gap_with_spin_orbit_eV": 1.72, "dimensions_of_bonding": 1, "is_polar": false, "nearest_neighbours_Å": {"As–I": 2.58, "Mg–I": 2.86}, "neighbours": {"Mg": "6 I (2 at 2.86, 2 at 2.94 and 2 at 2.97 Å) [MgI₆ octahedron]", "As": "5 I (3 at 2.58 to 2.76 and 2 at 3.12 to 3.23 Å)", "I1": "2 As at 2.76 and 3.23 Å and 1 Mg at 2.97 Å", "I2": "2 As at 2.67 and 3.12 Å (91° apart)", "I3": "1 As at 2.58 Å", "I4": "2 Mg at 2.86 and 2.94 Å (91° apart)"}, "lowest_mixture_of_other_formulas": [{"formula": "AsI3", "space_group": "R-3", "share_of_atoms": 0.727, "formation_energy_eV_per_atom": -0.198, "structure_is_from": "the Materials Project"}, {"formula": "MgI2", "space_group": "P-3m1", "share_of_atoms": 0.273, "formation_energy_eV_per_atom": -1.223, "structure_is_from": "the Materials Project"}], "energy_above_that_mixture_meV_per_atom": 17}, "structure": {"cell": {"a": 4.161, "b": 9.869, "c": 9.915, "alpha": 94.71, "beta": 90.05, "gamma": 91.05}, "sites": [["Mg", "1a", 0, 0, 0], ["As", "2i", 0.4242, 0.2793, 0.7345], ["I", "2i", -0.0068, 0.7067, 0.0485], ["I", "2i", 0.0036, 0.7881, 0.4616], ["I", "2i", 0.468, 0.5377, 0.7149], ["I", "2i", 0.484, 0.9459, 0.7984]], "relaxed_in": "r²SCAN+rVV10", "before_relaxation": {"source": "a calculated one from the Alexandria database", "space_group": "P-1", "cell": {"a": 4.182, "b": 10.339, "c": 11.323, "alpha": 93.38, "beta": 100.02, "gamma": 90.7}, "sites": [["Mg", "1a", 0, 0, 0], ["As", "2i", 0.4412, 0.2591, 0.749], ["I", "2i", 0.0197, 0.7173, 0.0587], ["I", "2i", 0.1903, 0.8146, 0.4225], ["I", "2i", 0.4115, 0.5048, 0.7125], ["I", "2i", 0.4212, 0.9457, 0.8226]]}}, "notes_on_the_results": {"notes": ["DFT reaches this structure both by itself and after a learned potential has taken the relaxation's first steps. No distortion of lower symmetry was looked for, except any that an order of spins or orbitals brings, so the crystal may be unstable against one.", "The crystal's relaxation moved far from the starting structure.", "Through its 6 I, Mg shares edges with 2 Mg, and corners with 4 As. Through its 5 I, As shares edges with 2 As, and corners with 2 Mg.", "The strongest bonds, judged by their lengths, form chains, and the shortest contact between those is I–I at 4.04 Å.", "No moments survive from a start with parallel spins.", "The band gap is direct, at Γ. The valence bands are as high at a point near k = (0, 0.33, 0), to within 0.01 eV. Here k is in the reciprocal axes of the conventional cell."]}, "run_times": {"relaxation_and_ground_state": ["The learned potential PET-MAD, first guess at the structure, which DFT may not use (11 atoms): 10 s on 4 vCPUs (AMD EPYC).", "Our DFT code, r²SCAN+rVV10 single point, 2 runs (11 atoms, 24 k-points, spin-polarised): 11 s each on 16 vCPUs (Intel Xeon).", "Our DFT code, r²SCAN+rVV10 single point (11 atoms, 16 k-points): 18 s on 4 vCPUs (Intel Xeon).", "Our DFT code, r²SCAN+rVV10 relaxation, 5 runs (11 atoms): from 11 s (24 k-points, 2 steps) to 40 s (24 k-points, 17 steps) on 16 vCPUs (Intel Xeon), summing to 1.8 min.", "Our DFT code, r²SCAN+rVV10 single point with band energies, 2 runs (11 atoms, 24 k-points): 9 s (bands at 22 k-points) and 17 s (bands at 112 k-points) on 16 vCPUs (Intel Xeon).", "Our DFT code, r²SCAN+rVV10+SOC single point with band energies, 2 runs (11 atoms, 16 k-points): 21 s (bands at 14 k-points) and 30 s (with a search for the band edges over many further k-points) on 16 vCPUs (Intel Xeon).", "Together these used 57 vCPU-minutes."]}}